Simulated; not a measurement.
{"formula": "TaI2Br2", "space_group": "Immm", "property": "electric field gradients and quadrupole couplings", "method": {"name": "r²SCAN+rVV10", "program": "dft", "known_error": "In our tests on 74 crystals, 83 quadrupole couplings of various elements lay typically 10% from the measured ones, and within 25% four times in five, though small ones can be far off."}, "notes": ["The gradients are for atoms at rest. Vzz is the tensor's principal value of largest size. A coupling is the size of eQVzz/h, for the isotope's tabulated quadrupole moment Q (Stone, IAEA, INDC(NDS)-0833, 2021). A site's number counts its element's sites in the structure's order.", "Spin–orbit coupling is left out, which can move the gradients at and beside Ta and I. In our tests it moved some heavy elements' by next to nothing, and Bi's in Bi₂Se₃ by over half.", "The remaining notes are on the crystal's structure and ground state.", "The gap of a halide in r²SCAN+rVV10 is typically 25 to 35% too narrow, by our tests."], "caution": "Some of these results are doubtful; see the notes after them.", "structure": {"cell": {"a": 7.551, "b": 8.547, "c": 10.094}, "sites": [["Ta", "4e", 0.209, 0, 0], ["I", "4i", 0, 0, 0.2232], ["I", "4j", 0.5, 0, 0.1891], ["Br", "8n", 0.2371, 0.2879, 0]], "relaxed_in": "r²SCAN+rVV10", "starting_structure": "a calculated one, made by putting other elements into a structure from the Materials Project or the Crystallography Open Database and relaxing it with the learned potential PET-OMat"}, "values": {"sites": {"Ta": {"Vzz_1e21_V_per_m2": -7.31, "asymmetry": 0.97, "isotope": "181Ta", "quadrupole_coupling_size_MHz": 560, "highest_NQR_line_MHz": 108}, "I1": {"Vzz_1e21_V_per_m2": -30.4, "asymmetry": 0.11, "isotope": "127I", "quadrupole_coupling_size_MHz": 506, "highest_NQR_line_MHz": 151}, "I2": {"Vzz_1e21_V_per_m2": -40.3, "asymmetry": 0.52, "isotope": "127I", "quadrupole_coupling_size_MHz": 670, "highest_NQR_line_MHz": 192}, "Br": {"Vzz_1e21_V_per_m2": 13.9, "asymmetry": 0.23, "Vzz_axis": "along b (towards a neighbouring Ta)", "isotope": "79Br", "quadrupole_coupling_size_MHz": 104, "highest_NQR_line_MHz": 52.5}}}, "ground_state": {"method": "r²SCAN+rVV10", "program": "dft", "energy_above_hull_meV_per_atom": 0, "magnetic_order": "none"}, "notes_on_the_results": {"notes": ["By Löwdin's projections, Br's p orbital along the axis of Vzz holds 1.68 electrons, and the two across it 1.81 each on average. These counts move charge from anions to cations, so they compare only between sites with like neighbours, and to about 0.03 electron. In our tests an imbalance of under 0.2 electron followed the gradient poorly.", "Where the asymmetry is near 1, Vzz's sign and axis say little."]}, "run_times": {"this_property": ["r²SCAN+rVV10 single point with electric field gradients (10 atoms, 5×5×5 k-mesh): 20 s on 4 vCPUs (Intel Xeon).", "r²SCAN+rVV10 single point (10 atoms, 5×5×5 k-mesh): 29 s on 4 vCPUs (Intel Xeon).", "Together these used 3.3 vCPU-minutes."]}}